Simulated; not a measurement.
{"title": "The residual resistivity of amorphous Ru35Al65", "composition, at.%": {"Ru": 35.0, "Al": 65.0}, "series": ["The residual resistivity of amorphous Ru–Al"], "method": "The Kubo–Greenwood formula, summed by our own script on the levels and velocities of plane-wave PAW DFT in VASP 6.6.1, in r²SCAN, PBEsol and LDA, all on structures that PBEsol relaxed at 400 eV on 2×2×2 k-points. Each method has one self-consistent run on each cell, on 8 other inequivalent k-points, at 400 eV, with a Gaussian smearing of 0.1 eV and the PBE PAW datasets Al and Ru. The runs have no spin, and no moments were tried. A periodic cell conducts perfectly by itself, so each one's conductivity, as a mean over directions, was summed with an added scattering rate η of 0.1 to 0.5 eV (a Lorentzian's half width), and fitted to 1/(ρ + aη) + cη. The result is the cells' mean ρ, and the extrapolation is our own. The atoms are at rest, so it leaves out phonons, as well as grain boundaries, surfaces, spin–orbit coupling and localisation beyond the cell.", "structures found by": "Three glasses of 140 atoms in a cube were quenched on the learned potential PET-MAD-XS, which has no spin, with every mass set to 40 u. Each random packing was held at 4200 K for 4 ps, cooled to 1260 K at a fixed volume, in 20 ps, and then further at zero pressure. The learned potential PET-MAD relaxed its atoms, and PBEsol then relaxed those and its volume. That is a far faster quench than any real one, and a deposited film may be less dense, differently ordered, partly crystalline or of several phases.", "our tests": "We haven't tested the size of the glass's cell, or the speed of its quench.", "lab check": "This method missed its lab check on glasses. r²SCAN (or PBEsol, for one with moments) was off by a factor of 1.5 on average, where our limit for passing is 1.35, against the measured resistivities of 14 amorphous alloys of transition metals with Si, Al or N. It was too low for 12 of them, and sevenfold too low for the richest in Si. It also put two of Ti with Si in the wrong order, among three pairs that differ only in composition. All were of two elements, only one had N, and none had Cu, Ru, Rh, Ir, B, C, O or two transition metals.", "doubts": ["Some of these results are doubtful; see the notes after them."], "results": {"r²SCAN": {"the residual resistivity, in µΩ·cm": 349, "the same from each cell alone, µΩ·cm": [342, 380, 326], "the same from η of 0.2 to 0.6 eV, µΩ·cm": 345, "states at the Fermi level, per eV and atom": 0.35}, "PBEsol": {"the residual resistivity, in µΩ·cm": 324, "the same from each cell alone, µΩ·cm": [322, 349, 299], "the same from η of 0.2 to 0.6 eV, µΩ·cm": 319, "states at the Fermi level, per eV and atom": 0.38}, "LDA": {"the residual resistivity, in µΩ·cm": 320, "the same from each cell alone, µΩ·cm": [320, 345, 296], "the same from η of 0.2 to 0.6 eV, µΩ·cm": 316, "states at the Fermi level, per eV and atom": 0.38}}, "the methods' range, as % of their mean": 9, "each element's rough share of the states at the Fermi level within the atoms' spheres, in r²SCAN, %": {"Ru": 90, "Al": 10}, "the relaxed cells, in PBEsol": {"density, g/cm³": 6.06, "shortest and typical distance from an atom of the first element to the nearest of the second, Å": {"Ru–Ru": [2.44, 2.96], "Ru–Al": [2.35, 2.45], "Al–Al": [2.44, 2.62]}}, "the first cell": {"vectors, Å": [[12.648, 0.0, 0.0], [0.0, 12.648, 0.0], [0.0, 0.0, 12.648]], "atoms, Å": [["Al", 7.3, 0.04, 6.79], ["Al", 6.43, 4.68, 2.12], ["Al", 3.79, 2.33, 12.41], ["Al", 3.73, 3.82, 8.7], ["Al", 6.6, 1.36, 8.96], ["Al", 2.25, 3.14, 4.49], ["Al", 12.37, 1.56, 8.65], ["Al", 5.4, 10.72, 0.98], ["Al", 11.32, 6.56, 11.17], ["Al", 8.15, 3.8, 9.19], ["Al", 11.6, 7.78, 2.53], ["Al", 5.27, 5.25, 12.37], ["Al", 10.49, 11.28, 5.17], ["Al", 9.04, 10.19, 10.89], ["Al", 8.4, 1.36, 0.79], ["Al", 5.29, 11.59, 5.47], ["Al", 8.84, 5.53, 3.12], ["Al", 10.64, 8.53, 9.39], ["Al", 0.93, 3.9, 8.98], ["Al", 8.94, 3.94, 1.02], ["Al", 3.55, 10.53, 8.84], ["Al", 12.28, 3.51, 4.92], ["Al", 10.27, 9.27, 0.54], ["Al", 11.17, 1.07, 0.14], ["Al", 12.25, 11.03, 0.57], ["Al", 9.67, 12.51, 2.9], ["Al", 1.34, 6.04, 11.12], ["Al", 8.62, 10.37, 6.88], ["Al", 5.55, 2.13, 6.55], ["Al", 8.76, 0.21, 11.12], ["Al", 0.38, 11.03, 4.18], ["Al", 1.84, 8.43, 4.73], ["Al", 6.13, 4.47, 7.5], ["Al", 8.44, 7.43, 10.82], ["Al", 6.58, 9.55, 10.2], ["Al", 7.37, 4.05, 5.05], ["Al", 4.36, 6.41, 2.29], ["Al", 11.37, 3.94, 12.62], ["Al", 0.26, 8.42, 12.46], ["Al", 4.4, 12.48, 2.9], ["Al", 10.64, 2.31, 6.74], ["Al", 10.03, 7.56, 7.01], ["Al", 11.76, 8.87, 4.98], ["Al", 11.02, 6.03, 5.17], ["Al", 4.24, 6.07, 10.01], ["Al", 3.48, 9.3, 2.39], ["Al", 2.81, 8.31, 10.61], ["Al", 2.72, 11.99, 6.4], ["Al", 2.39, 10.14, 0.12], ["Al", 11.48, 4.84, 2.68], ["Al", 6.11, 10.22, 7.74], ["Al", 4.12, 6.59, 6.99], ["Al", 10.93, 3.83, 9.68], ["Al", 9.19, 4.84, 7.01], ["Al", 10.39, 11.41, 9.07], ["Al", 12.19, 6.25, 8.67], ["Al", 0.17, 2.46, 2.33], ["Al", 1.74, 7.36, 1.95], ["Al", 6.12, 1.0, 12.01], ["Al", 4.82, 3.59, 4.0], ["Al", 3.11, 5.83, 4.58], ["Al", 1.3, 5.07, 6.4], ["Al", 3.18, 1.65, 7.58], ["Al", 1.39, 3.72, 0.09], ["Al", 1.97, 1.81, 10.22], ["Al", 8.84, 8.96, 4.51], ["Al", 1.33, 0.77, 4.31], ["Al", 6.39, 1.02, 4.15], ["Al", 5.66, 3.54, 10.48], ["Al", 12.65, 12.44, 10.65], ["Al", 0.45, 10.39, 8.98], ["Al", 10.07, 6.39, 0.82], ["Al", 5.46, 11.92, 10.2], ["Al", 6.92, 6.91, 7.49], ["Al", 2.09, 11.89, 2.12], ["Al", 6.74, 7.32, 3.55], ["Al", 5.46, 2.03, 1.78], ["Al", 2.06, 8.33, 7.96], ["Al", 1.26, 0.91, 0.24], ["Al", 3.93, 9.35, 6.32], ["Al", 5.43, 7.66, 11.7], ["Al", 10.34, 2.4, 2.82], ["Al", 8.66, 4.92, 11.34], ["Al", 12.47, 12.35, 6.75], ["Al", 2.83, 11.98, 10.84], ["Al", 1.79, 4.73, 2.38], ["Al", 8.89, 1.36, 4.95], ["Al", 5.89, 9.95, 3.59], ["Al", 8.2, 10.44, 2.18], ["Al", 9.34, 1.43, 9.01], ["Al", 7.61, 8.85, 0.21], ["Ru", 7.13, 11.27, 11.99], ["Ru", 3.84, 1.18, 5.04], ["Ru", 8.86, 7.99, 2.22], ["Ru", 3.08, 10.82, 4.3], ["Ru", 2.93, 4.14, 10.93], ["Ru", 7.91, 11.47, 4.61], ["Ru", 7.8, 11.68, 9.09], ["Ru", 1.8, 12.47, 8.63], ["Ru", 4.91, 12.48, 7.75], ["Ru", 11.1, 9.86, 7.25], ["Ru", 0.1, 7.38, 6.6], ["Ru", 6.82, 12.52, 1.96], ["Ru", 9.72, 6.0, 9.2], ["Ru", 4.32, 1.53, 10.01], ["Ru", 5.62, 8.35, 1.53], ["Ru", 7.82, 2.71, 2.9], ["Ru", 1.03, 2.21, 6.54], ["Ru", 4.72, 8.3, 8.75], ["Ru", 12.5, 2.38, 11.11], ["Ru", 0.0, 5.98, 0.76], ["Ru", 11.43, 1.06, 4.72], ["Ru", 6.71, 5.83, 9.87], ["Ru", 9.83, 3.82, 4.81], ["Ru", 8.27, 8.68, 8.61], ["Ru", 2.22, 5.98, 8.58], ["Ru", 0.56, 6.27, 3.92], ["Ru", 8.46, 6.57, 5.3], ["Ru", 2.51, 1.87, 2.24], ["Ru", 7.56, 6.28, 0.4], ["Ru", 4.41, 9.99, 11.43], ["Ru", 9.52, 2.59, 11.39], ["Ru", 1.09, 10.1, 6.5], ["Ru", 3.24, 6.64, 0.01], ["Ru", 0.44, 8.06, 9.93], ["Ru", 6.55, 8.74, 5.8], ["Ru", 9.72, 11.76, 0.54], ["Ru", 1.0, 9.66, 2.15], ["Ru", 3.68, 3.99, 6.31], ["Ru", 4.04, 4.11, 1.5], ["Ru", 12.34, 0.06, 2.25], ["Ru", 9.8, 0.01, 7.04], ["Ru", 7.99, 2.53, 7.06], ["Ru", 3.86, 12.57, 0.32], ["Ru", 5.71, 5.83, 5.32], ["Ru", 11.53, 10.2, 11.05], ["Ru", 6.81, 3.31, 0.04], ["Ru", 10.74, 10.16, 3.0], ["Ru", 11.69, 4.41, 7.28], ["Ru", 4.29, 7.98, 4.28]]}, "notes_on_the_results": {"doubts": ["Above about 300 µΩ·cm, localisation and the functionals' too small gaps matter, so the true value may be far higher.", "A glass has some crystalline order, by its bonds' orientations or its Bragg peaks."]}, "run_times": ["melting and quenching, on the learned potential PET-MAD-XS, 3 runs (140 atoms): 797 to 858 s each on 4 vCPUs (Intel Xeon).", "relaxations with the learned potential PET-MAD, and not DFT, 3 runs (140 atoms): 19 to 39 s each on 4 vCPUs (Intel Xeon).", "PBEsol relaxation, in VASP, 3 runs (140 atoms): 949 to 1,231 s each on 32 vCPUs (AMD EPYC).", "r²SCAN single point with optical matrix elements, in VASP, 3 runs (140 atoms): 769 to 1,106 s each on 32 vCPUs (AMD EPYC, Intel Xeon).", "PBEsol single point with optical matrix elements, in VASP, 3 runs (140 atoms): 469 to 548 s each on 32 vCPUs (AMD EPYC).", "LDA single point with optical matrix elements, in VASP, 3 runs (140 atoms): 458 to 489 s each on 32 vCPUs (AMD EPYC, Intel Xeon)."]}